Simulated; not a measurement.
{"formula": "BN", "space_group": "P6_3mc", "property": "point defect", "of": {"defect": "O on N's site"}, "method": {"name": "DD-RSH-CAM supercell at one k-point, with the atoms held where r²SCAN left them after a search in PBEsol, and corrected for its size", "program": "VASP 6.6.1, with our DFT code for the band gap and the permittivities, and pydefect 0.10.1 for the correction", "known_error": "Seventeen donors' levels were 0.19 eV from measured ones on average, but the six deeper than 0.1 eV were 0.4 off and the worst 1.7."}, "notes": ["Charges from +1 to −1 were calculated, in a supercell of 128 atoms whose images lie 9.8 Å apart. There, at one mean-value k-point, away from Γ, VASP relaxed twelve defect structures with PBEsol, and then, with r²SCAN, the best at each charge that the defect held. A relaxation stops, often at its first step in the second functional, once it is predicted to gain under 4 meV more in the first or 8 meV in the second, and that gain is counted. One that runs out of steps may have up to 50 meV left. The size correction (after Kumagai and Oba) uses a static permittivity of 6.7 to 7.2 by axis.", "Only the nearest neighbours are listed, so longer bonds may be left out.", "The remaining notes are on the crystal's structure and ground state.", "The gap in r²SCAN is typically 20 to 30% too narrow, by our tests."], "values": {"host_band_gap_eV": 7.37, "stable_charges": [1, -1], "transition_levels": [{"charges": "+1/-1", "above_valence_band_eV": 5.7, "below_conduction_band_eV": 1.67}]}, "structure": {"cell": {"a": 2.544, "c": 4.208}, "sites": [["B", "2b", "1/3", "2/3", 0], ["N", "2b", "1/3", "2/3", 0.3746]], "relaxed_in": "r²SCAN", "starting_structure": "a calculated one from the Materials Project"}, "ground_state": {"method": "r²SCAN", "program": "our DFT code", "energy_above_hull_meV_per_atom": 78, "magnetic_order": "none"}, "notes_on_the_results": {"notes": ["VASP then ran DD-RSH-CAM on three of the defect's structures and on the perfect cell, with the atoms held. Those are the states that were stable in r²SCAN or might become so, and the hybrid hasn't tested any other charge. The valence-band top is the perfect cell's highest level, moved by r²SCAN's step from its k-point to the true top, and the gap of 7.4 eV is DD-RSH-CAM's by our DFT code. DD-RSH-CAM's share of exact exchange falls from 100% at short range to 22% at long range, which is the inverse of the crystal's electronic permittivity, and is half way between at 0.3 Å.", "As the Fermi level rises through the gap, the defect's charge goes from +1 to −1. (+1/−1) lies 5.70 eV above the valence-band top and 1.67 eV below the conduction-band bottom. It takes more than one electron at once (negative U), and there the charge 0 lies 0.24 eV higher.", "Counting from the valence-band top, the study from r²SCAN's energies, in HSE06's gap of 6.5 eV, has (+1/−1) at 5.29 eV. That puts (+1/−1) 1.24 eV below HSE06's conduction-band bottom.", "At a charge of +1, it has 4 B at 1.63 to 1.66 Å, where N had 4 B at 1.56 Å. At a charge of −1, it has 3 B at 1.54 Å, where N had 4 B at 1.56 Å (of which 1 B is now 2.34 Å away).", "The remaining notes are on the crystal's structure and ground state.", "The crystal lies 78 meV per atom above another structure of this formula, a measured one (COD 9008997) in space group P6_3/mmc, whose strongest bonds, judged by their lengths, form layers."]}, "run_times": {"this_property": ["Our DFT code, r²SCAN DFPT permittivity and Born charges with their ground state (4 atoms, 486 k-points, further k-points of its own for the field's response): 8 s on 4 vCPUs (AMD EPYC).", "Our DFT code, RPA@r²SCAN dielectric matrix at one q-point with its ground state (4 atoms, 18 k-points, 212 empty bands, 150 eV screening cutoff): 2 s on 4 vCPUs (AMD EPYC).", "Our DFT code, DD-RSH-CAM single point (4 atoms, 320 k-points): 5 s on 16 vCPUs (AMD EPYC).", "Our DFT code, DD-RSH-CAM's screened stand-in single point with band energies, 2 runs (4 atoms, 320 k-points, bands at 1 k-point): 6 to 7 s each on 16 vCPUs (AMD EPYC).", "Our DFT code, r²SCAN single point (4 atoms, 486 k-points): 4 s on 4 vCPUs (AMD EPYC).", "Our DFT code, HSE06 single point with band energies, 2 runs (4 atoms, 320 k-points, bands at 1 k-point): 5 to 6 s each on 16 vCPUs (AMD EPYC).", "Our DFT code, r²SCAN single point with band energies (4 atoms, 1,008 k-points, bands at 4 k-points): 5 s on 4 vCPUs (AMD EPYC).", "Our DFT code, r²SCAN DFPT Γ-point phonons, permittivity and Born charges with their ground state (4 atoms, 486 k-points, further k-points of its own for the field's response): 9 s on 4 vCPUs (AMD EPYC).", "pydefect, finite-size charge corrections, 13 runs: 2 to 3 s each on 4 vCPUs (AMD EPYC), summing to 29 s.", "Its runs, timed or not, include those on the perfect crystal, and the semilocal search for the defect's structures."]}}